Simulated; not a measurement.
{"formula": "MoMnSb", "space_group": "F-43m", "property": "optical response and colour of a metal", "method": {"name": "r²SCAN", "program": "dft", "known_error": "In our tests on 21 metals, its reflectance near 633 nm missed the measured one by 4 percentage points in the median, but by 19 to 28 in copper, TiN and AuAl₂, and in an earlier test by 38 in VN."}, "notes": ["The spectrum is that of independent particles, without local fields or spin–orbit coupling. The free electrons' damping isn't calculated, but taken as 0.1 eV. The transitions between bands are smeared by 0.1 eV, and their lifetimes, which would smooth peaks and dips, are left out.", "A reflectance is a flat surface's at normal incidence, and the colour is that of its mirror reflection in daylight. They and ε are means over polarisations. The film is free-standing and has that mean ε, and the sunlight is AM1.5G. The sphere is far smaller than the wavelength, and a value for a range is a mean over photon energy. The dip is the lowest clear local minimum from 390 to 750 nm, and its place is only rough.", "These are the figures of the magnetic order that is given, and can change much with that order. The plasma energy and colour can be far off if the moments are false. Its magnetic order, with its orbitals, has less symmetry than the structure, and so adds to any difference between polarisations. Domains, or warmth, would average that part out.", "The lowest plasmon is taken as the first energy at which ε₁ rises through zero with an ε₂ under 2, or under 5 if that zero is sharp. The strongest peak of energy loss can lie far higher. Over 8 eV ε₁ often grazes zero, so the plasmon can be many eV wide, and another zero could have counted. Its energy hasn't been tested against measurement.", "The remaining notes are on the crystal's structure and ground state.", "r²SCAN can give a metal moments that are too large, or that the real one lacks, and can choose the wrong order."], "caution": "The crystal's structure or ground state is in some doubt; see the notes after the results.", "values": {"unscreened_plasma_energy_of_free_electrons_eV": 2.13, "lowest_plasmon_eV": 8.96, "interband_onset_eV": null, "reflectance_percent": {"450 nm": 47, "550 nm": 50, "633 nm": 51, "650 nm": 52}, "permittivity_at_633_nm": {"ε1": 5.1, "ε2": 20}, "dip_in_reflectance": {"wavelength_nm": 420, "reflectance_percent": 46}, "interband_ε2": {"0.5 eV": 1.4, "0.75 eV": 30, "1 eV": 71, "1.25 eV": 44, "1.5 eV": 29, "2 eV": 20, "3 eV": 17, "5 eV": 11}, "colour_CIELAB": {"L*": 76, "a*": 0, "b*": 3, "C*": 3}, "sunlight_absorbed_by_an_opaque_piece_percent": 44, "daylight_through_a_10_nm_film_percent": 22, "width_of_hyperbolic_range_eV": null, "absorption_of_a_small_sphere_in_water_um2_per_um3": {"400 to 700 nm": 11, "700 to 1350 nm": 3.7}, "mean_interband_ε2_from_800_to_2500_nm": 39}, "structure": {"cell": {"a": 5.877}, "sites": [["Mo", "4a", 0, 0, 0], ["Mn", "4c", 0.25, 0.25, 0.25], ["Sb", "4b", 0.5, 0.5, 0.5]], "relaxed_in": "r²SCAN", "starting_structure": "a calculated one from the Open Quantum Materials Database"}, "ground_state": {"method": "r²SCAN", "program": "dft", "energy_above_hull_meV_per_atom": 286, "magnetic_order": "antiferromagnetic", "kind_of_order_is_decided_in_this_method": false}, "notes_on_the_results": {"notes": ["The mean ε₁ first rises through zero at 0.30 eV, but with an ε₂ of 16 that is too damped to count as a plasmon. The lowest zero that is sharp, or has little loss, is the plasmon at 8.96 eV.", "Up to 8 eV, the mean ε₂ of the transitions between bands has local peaks of 71 at 1.0 eV and 25 at 3.5 eV. It is already over 1 at 0.3 eV, the lowest energy that is looked at, so no onset is given. A clear window, in which it stays under 1 just above the plasmon, is looked for only where the plasmon lies under 5 eV.", "The absorption of a small sphere of it in water has no strong, clear peak between 0.5 and 5 eV, but rises to 44 μm² per μm³ by 5 eV. The sphere's plasmon needs ε₁ near −3.5 and a small ε₂.", "From 1.23 eV to 1.46 eV, ε₁ is negative for one polarisation and positive for another, and that is the widest of several such stretches. But to count as hyperbolic it has to be larger in size than ε₂ in both, and no such range is 0.05 eV wide. Within that stretch it comes nearest at 1.36 eV, where ε is −3.7 + 36i along c and 3.3 + 31i along b.", "The order of its spins splits polarisations that the structure makes alike, so its contrast between polarisations and any hyperbolic range may owe something to that order, and aren't given as values.", "The remaining notes are on the crystal's structure and ground state.", "The magnetic order is undecided, since the lowest states are too close to rank with confidence."]}, "run_times": {"this_property": ["r²SCAN single point with independent-particle optics (6 atoms, 864 k-points, 97 bands, k·p interpolation between the k-points, spin-polarised): 3.8 min on 4 vCPUs (AMD EPYC)."]}}